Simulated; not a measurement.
{"formula": "Li2In2SiS6", "space_group": "Cc", "property": "relaxed structure and ground state", "method": {"name": "revPBE+D3", "program": "dft", "in_general": "The crystal is relaxed with density functional theory in a plane-wave PAW code, using revPBE+D3, with spin. That is revPBE, a GGA functional, with the D3(BJ) correction for dispersion forces. DFT starts from a learned potential's guess (PET-MAD or PET-OMat) where that lies near the starting structure, and from the starting structure too where the guess goes far. A few collinear magnetic orders are tried wherever a moment survives, and the relaxation keeps the starting symmetry unless such an order lowers it. All this is at 0 K, for perfectly ordered crystals, without zero-point energy, spin–orbit coupling or a Hubbard U."}, "values": {"volume_Å3_per_atom": 20.64, "density_g_per_cm3": 3.39, "formation_energy_eV_per_atom": -0.935, "band_gap_eV": 2.19, "least_direct_gap_eV": 2.19, "magnetic_order": "none"}, "structure": {"cell": {"a": 11.933, "b": 6.805, "c": 11.957, "beta": 110.75}, "sites": [["Li", "4a", 0, 0.1064, 0], ["Li", "4a", 0.2136, 0.3099, 0.6645], ["In", "4a", 0.0285, 0.3903, 0.3157], ["In", "4a", 0.3443, 0.075, 0.0108], ["Si", "4a", 0.2791, 0.2361, 0.2528], ["S", "4a", 0.0235, 0.2466, 0.5032], ["S", "4a", 0.1965, 0.2756, 0.0656], ["S", "4a", 0.2061, 0.0204, 0.799], ["S", "4a", 0.2383, 0.4823, 0.3398], ["S", "4a", 0.3959, 0.2432, 0.6211], ["S", "4a", 0.467, 0.2485, 0.3008]], "relaxed_in": "revPBE+D3", "starting_structure": "a measured one from the Crystallography Open Database", "before_relaxation": {"space_group": "Cc", "cell": {"a": 12.074, "b": 7.022, "c": 12.08, "beta": 110.06}, "sites": [["Li", "4a", 0, 0.0979, 0], ["Li", "4a", 0.2106, 0.3069, 0.6538], ["In", "4a", 0.0235, 0.402, 0.3089], ["In", "4a", 0.3443, 0.0703, 0.0039], ["Si", "4a", 0.2761, 0.2326, 0.2491], ["S", "4a", 0.0171, 0.2553, 0.4912], ["S", "4a", 0.2023, 0.2611, 0.0637], ["S", "4a", 0.2066, 0.0141, 0.7994], ["S", "4a", 0.2287, 0.4776, 0.3252], ["S", "4a", 0.397, 0.2287, 0.6183], ["S", "4a", 0.4616, 0.2431, 0.3035]]}}, "measured": ["Measured at an unlisted temperature: a = 12.074 Å, b = 7.022 Å, c = 12.080 Å and β = 110.06° (Yin et al., Inorganic Chemistry, 2012; COD 4329223). The relaxed volume is 5.6% smaller. In the measured cell, the relaxed fractional coordinates put every atom within 0.14 Å of its measured place."], "notes_on_the_results": {"notes": ["Relaxed Li₂In₂SiS₆: space group Cc, 22 atoms in the primitive cell, 20.64 Å³ per atom, 3.39 g/cm³", "Neighbours: Li1 and Li2 have 5 S (4 at 2.42 to 2.56 and 1 at 3.04 to 3.09 Å) [more S from 3.65 Å]. In1 and In2 have 4 S at 2.47 to 2.53 Å [InS₄, with angles of 91 to 120°]. Si has 4 S (2 at 2.11 and 2 at 2.12 Å) [SiS₄ tetrahedron, angles 104 to 117°]. S1 has 2 Li at 2.42 and 2.44 Å and 2 In at 2.47 and 2.49 Å. S2 and S4 have 1 Si at 2.12 Å, 2 Li (1 at 2.46 to 2.48 and 1 at 3.04 to 3.09 Å) and 1 In at 2.49 to 2.50 Å. S3 and S6 have 1 Si at 2.11 Å, 1 In at 2.51 to 2.53 Å and 1 Li at 2.48 to 2.56 Å. S5 has 2 Li at 2.44 and 2.45 Å and 2 In at 2.48 and 2.50 Å. The shortest Li–Si distance is 3.27 Å, In–Si 3.43 Å, Li–In 3.72 Å, In–In 3.74 Å and Li–Li 3.85 Å.", "DFT ends in this structure both from the starting structure and from a learned potential's guess.", "Formation energy: −0.935 eV per atom, from bcc Li (space group Im-3m), fcc In (space group Fm-3m, not its usual form), Si (space group Fd-3m) and orthorhombic S₈ (space group Fddd).", "Magnetism: no moments survive from a start with parallel spins.", "Band gap (revPBE+D3): 2.19 eV, direct, at Γ."]}, "run_times": {"this_calculation": ["The learned potential PET-MAD, first guess at the structure, which DFT may not use (22 atoms): 13 s on 4 vCPUs (AMD EPYC).", "revPBE+D3 single point, 2 runs (22 atoms, 24 k-points, spin-polarised): 52 to 53 s each on 4 vCPUs (Intel Xeon).", "revPBE+D3 single point (22 atoms, 98 k-points): 10 s on 16 vCPUs (AMD EPYC).", "revPBE+D3 relaxation (22 atoms, 24 k-points, 9 steps): 21 s on 16 vCPUs (Intel Xeon).", "revPBE+D3 relaxation (22 atoms, 15 k-points, 6 steps): 13 s on 4 vCPUs (AMD EPYC).", "revPBE+D3 single point with band energies (22 atoms, 24 k-points, bands at 54 k-points): 24 s on 16 vCPUs (AMD EPYC).", "revPBE+D3 single point with band energies (22 atoms, 24 k-points, bands at 5 k-points): 20 s on 4 vCPUs (Intel Xeon).", "s-dftd3, D3 dispersion energies at several volumes (22 atoms): 1 s on 4 vCPUs (AMD EPYC).", "Together these used 25 vCPU-minutes."]}}